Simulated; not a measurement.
{"formula": "Ti2NbGe2", "space_group": "P4/mbm", "property": "Bader charges", "method": {"name": "r²SCAN, with Bader's analysis of the density", "program": "our DFT code", "known_error": "In our tests on over 100 crystals, our DFT code's and VASP's mean charges of an element differed by 0.01 e in the median, and by about 0.3 e at most, in perchlorates, where our DFT code's match a calculation with all the electrons."}, "notes": ["A Bader charge is not an oxidation state: in a salt it's usually smaller, and in an alloy it also counts how the atoms share the space.", "Our own script averages the atoms' charges, and gives any maximum of the density on a bond between two like atoms of a non-metal or metalloid to those atoms.", "Electrons between the atoms, as in an electride, count as an atom's unless the density has a maximum there."], "structure": {"cell": {"a": 6.821, "c": 3.471}, "sites": [["Ti", "4g", 0.1709, 0.6709, 0], ["Nb", "2b", 0, 0, 0.5], ["Ge", "4h", 0.3694, 0.8694, 0.5]], "relaxed_in": "r²SCAN", "starting_structure": "a calculated one from the Open Quantum Materials Database"}, "values": {"mean_charges_e": {"Ti": 1.22, "Nb": 0.36, "Ge": -1.4}, "mean_basin_volumes_Å3": {"Ti": 11.0, "Nb": 18.7, "Ge": 20.0}}, "ground_state": {"method": "r²SCAN", "program": "our DFT code", "energy_above_hull_meV_per_atom": 19, "magnetic_order": "none"}, "run_times": {"this_property": ["Our DFT code, r²SCAN single point with Bader charges (10 atoms, 500 k-points): 34 s on 4 vCPUs (AMD EPYC)."]}}